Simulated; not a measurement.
{"formula": "La4SbTeS2", "space_group": "Imma", "property": "optical response and colour of a metal", "method": {"name": "r²SCAN+rVV10", "program": "dft", "known_error": "In our tests on 21 metals, its reflectance near 633 nm missed the measured one by 4 percentage points in the median, but by 19 to 28 in copper, TiN and AuAl₂, and in an earlier test by 38 in VN."}, "notes": ["The spectrum is that of independent particles, without local fields or spin–orbit coupling. The free electrons' damping isn't calculated, but taken as 0.1 eV. The transitions between bands are smeared by 0.1 eV, and their lifetimes, which would smooth peaks and dips, are left out.", "A reflectance is a flat surface's at normal incidence, and the colour is that of its mirror reflection in daylight. They and ε are means over polarisations. The film is free-standing and has that mean ε, and the sunlight is AM1.5G. The sphere is far smaller than the wavelength, and a value for a range is a mean over photon energy. The dip is the lowest clear local minimum from 390 to 750 nm, and its place is only rough.", "r²SCAN+rVV10 misplaces the f levels of La, so the transitions from or to them are unreliable.", "The lowest plasmon is taken as the first energy at which ε₁ rises through zero with an ε₂ under 2, or under 5 if that zero is sharp. The strongest peak of energy loss can lie far higher. Over 8 eV ε₁ often grazes zero, so the plasmon can be many eV wide, and another zero could have counted. Its energy hasn't been tested against measurement."], "values": {"unscreened_plasma_energy_of_free_electrons_eV": 2.72, "least_unscreened_plasma_energy_over_polarisations_eV": 2.42, "polarisation_of_plasmon_and_onset": "along a", "lowest_plasmon_eV": 10.92, "interband_onset_eV": null, "reflectance_percent": {"450 nm": 26, "550 nm": 24, "633 nm": 20, "650 nm": 20}, "permittivity_at_633_nm": {"ε1": 3.3, "ε2": 3.9}, "dip_in_reflectance": {"wavelength_nm": 640, "reflectance_percent": 20}, "interband_ε2": {"0.5 eV": 37, "0.75 eV": 16, "1 eV": 8.5, "1.25 eV": 6.7, "1.5 eV": 4.9, "2 eV": 3.9, "3 eV": 6.6, "5 eV": 7.2}, "colour_CIELAB": {"L*": 55, "a*": -3, "b*": -6, "C*": 7}, "sunlight_absorbed_by_an_opaque_piece_percent": 60, "daylight_through_a_10_nm_film_percent": 61, "width_of_hyperbolic_range_eV": 0.0, "absorption_of_a_small_sphere_in_water_um2_per_um3": {"400 to 700 nm": 14, "700 to 1350 nm": 18}, "mean_interband_ε2_from_800_to_2500_nm": 12}, "structure": {"cell": {"a": 8.687, "b": 8.798, "c": 12.373}, "sites": [["La", "8h", 0, 0.0233, 0.7418], ["La", "8i", 0.2336, 0.25, 0.5115], ["Sb", "4a", 0, 0, 0], ["Te", "4c", 0.25, 0.25, 0.25], ["S", "4b", 0, 0, 0.5], ["S", "4d", 0.25, 0.25, 0.75]], "relaxed_in": "r²SCAN+rVV10", "starting_structure": "a calculated one from the Alexandria database"}, "ground_state": {"method": "r²SCAN+rVV10", "program": "dft", "energy_above_hull_meV_per_atom": 41, "magnetic_order": "none"}, "notes_on_the_results": {"notes": ["The free electrons' plasma energy is 2.72 eV (3.1 along a, 2.4 along b and 2.6 along c). The plasmon is given for light polarised along a, where the crystal conducts best. That polarisation's ε₁ first rises through zero at 1.60 eV, but with an ε₂ of 3.5 that is too damped to count as a plasmon. With such a loss a zero counts only if its width is under a fifth of its energy, and this one's width is 0.48 eV. The lowest zero that is sharp, or has little loss, is the plasmon at 10.92 eV.", "Up to 8 eV, the mean ε₂ of the transitions between bands has a local peak of 8.0 at 5.2 eV. For light polarised along a, the ε₂ of the transitions between bands is already over 1 at 0.3 eV, the lowest energy that is looked at, so no onset is given. A clear window, in which it stays under 1 just above the plasmon, is looked for only where the plasmon lies under 5 eV.", "At 633 nm, depending on the polarisation, it reflects 20% along a, 22% along b and 19% along c, a contrast of 3 points.", "Between 0.5 and 5 eV, a small sphere of it in water absorbs with its most prominent peak at 1.47 eV, where its cross-section for each volume is 27 μm² per μm³ and ε is −1.9 + 4.1i for the polarisation that absorbs most. By 5 eV that cross-section has risen further, to 37. The sphere's plasmon needs ε₁ near −3.5 and a small ε₂.", "From 6.84 eV to 7.12 eV, ε₁ is negative for one polarisation and positive for another, and that is the widest of several such stretches. But to count as hyperbolic it has to be larger in size than ε₂ in both, and no such range is 0.05 eV wide. Within that stretch it comes nearest at 6.96 eV, where ε is 0.13 + 6.4i along a, −0.30 + 6.4i along b and 0.23 + 6.7i along c."]}, "run_times": {"this_property": ["r²SCAN+rVV10 single point with independent-particle optics (16 atoms, 5×5×5 k-mesh, 312 bands, k·p interpolation between the k-points): 1.9 min on 16 vCPUs (AMD EPYC)."]}}